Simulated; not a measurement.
{"formula": "La3Mg5", "space_group": "Im-3m", "property": "orbital make-up of the electronic states", "method": {"name": "r²SCAN, with Löwdin's projections of the states", "program": "our DFT code", "known_error": "In our tests on 61 crystals, our DFT code and VASP agreed within 0.05 eV on a centre and 1 point on a share nine times in ten, but another choice of orbitals often changes a share by 10 to 60% of itself, and typically moves a centre by 0.1 eV, or by 0.3 for an early metal's d and 0.7 for a metal's p."}, "notes": ["Our DFT code projects the states on free atoms' orbitals, made orthogonal by Löwdin's method, and our own script averages over energy, so counts and shares are approximate.", "A shell's centre is the mean energy of the middle 80% of its filled states, over all its element's atoms, and its marks are the means around their 10% and 90% points. Its count includes its share of the bonds, so a formally empty shell has one too.", "Energies are from the Fermi level, and states are counted down to −12 eV, or −17 for La 5d. A shell may have gaps between its marks, so its centre is a mean and needn't be a level. Weight in a distant band can pull a mark far out, and the centre too.", "Densities of states are of both spins, and are converged to about 5%, except beside narrow peaks and in dips. Those at the Fermi level are averaged over about 0.1 eV, so beside a steep edge they take in its tail.", "The rest of the states lies in shells that aren't named, such as most elements' outer s, or in no orbital, as between the atoms. Most metals' empty p shells aren't projected on, so their neighbours' counts and shares take in part of that weight.", "The d shell of La is wide enough to take in part of the neighbours' states, so its weight in the filled states and at the Fermi level can be too high.", "The f shell of La is empty in the free atom, so its count is mixed in from other states, and its weight in the filled states and at the Fermi level depends much on the projection."], "caution": "The crystal's structure or ground state is in some doubt; see the notes after the results.", "structure": {"cell": {"a": 7.83}, "sites": [["La", "6b", 0, 0.5, 0.5], ["Mg", "2a", 0, 0, 0], ["Mg", "8c", 0.25, 0.25, 0.25]], "relaxed_in": "r²SCAN", "starting_structure": "a calculated one from the Alexandria database"}, "values": {"filled_shells": {"La 5d": {"electrons_per_atom": 2.9, "centre_eV": -1.19, "lower_mark_eV": -2.8, "upper_mark_eV": -0.3}, "La 4f": {"electrons_per_atom": 0.1, "centre_eV": -0.68, "lower_mark_eV": -1.9, "upper_mark_eV": -0.1}}, "states_at_the_fermi_level_per_eV_per_atom": 0.83, "mean_states_per_eV_per_atom_in_ranges_from_the_fermi_level": {"−1.5 to 0 eV": 0.78, "−0.3 to 0 eV": 0.51, "0 to 0.3 eV": 1.11, "0 to 1.5 eV": 0.94}, "shares_at_the_fermi_level_percent": {"La 5d": 67, "La 4f": 7, "the rest": 26}, "states_at_the_fermi_level_per_eV_per_atom_of_its_element": {"La 5d": 1.48, "La 4f": 0.16}}, "ground_state": {"method": "r²SCAN", "program": "our DFT code", "energy_above_hull_meV_per_atom": 94, "magnetic_order": "none"}, "notes_on_the_results": {"notes": ["Within 1.5 eV of the Fermi level the density of states, per eV and atom and averaged over about 0.1 eV, is highest (1.82) at the upper end of that range. Within 1.5 eV of the Fermi level it is lowest (0.35) at −1.40 eV.", "The remaining notes are on the crystal's structure and ground state.", "Another structure of this formula, one from Alexandria in space group Cmmm, lies 28 meV per atom below the crystal."]}, "run_times": {"this_property": ["Our DFT code, r²SCAN single point with density of states (8 atoms, 7×7×7 k-mesh, 12×12×12 k-mesh for the density of states): 44 s on 4 vCPUs (Intel Xeon)."]}}